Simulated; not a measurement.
{"series": "Al(CH3)2Cl* + TiBr4* → Al(CH3)2BrCl* + TiBr3*, on the clean faces of conductors", "what_changes": "the face", "about": "These values are gathered from the members' own records, and the series may have further members that aren't given here. A pair of members is compared in the methods that have both. The methods disagree on it if two put it in opposite orders, each by more than any stated margin, and it's otherwise too close to tell if one is within that margin. Signs are counted likewise. A percentage is null where the mean size is within the margin. Agreement between methods doesn't show that they're right.", "quantities": [{"quantity": "the reaction's energy, in eV", "methods_and_checks": ["Plane-wave PAW DFT. rev-vdW-DF2 made the structures and vibrations, from starts that learned potentials proposed, and r²SCAN+rVV10, optB88-vdW and RPBE are single points on those structures. optB88-vdW is close kin to rev-vdW-DF2, so their agreement shows little, and RPBE has no dispersion, so it binds large fragments too weakly. A star marks what is adsorbed. Each fragment is alone in its cell on a clean face, where a film that grows is crowded and rough. Energies are electronic, with no zero-point energy unless they say so. Against 9 binding energies of H, O and small molecules on Ru, Rh and Ir, derived from measurements, the mean absolute error was 0.33 eV (29% of the mean size) in rev-vdW-DF2, 0.49 (43%) in r²SCAN+rVV10, 0.33 (29%) in optB88-vdW and 0.29 (25%) in RPBE. In rev-vdW-DF2, all of them were too strong. RPBE's error is mostly that of NH₃ and two alkanes, which it binds too weakly or not at all. In rev-vdW-DF2, 7 differences between them of over 0.2 eV (0.61 on average) were 25% off, and 100% had the right sign. So rev-vdW-DF2 missed our pass mark (0.2 eV and 25%, with differences under 50% off and 85% right in sign). Trends between faces are barely tested. No measured case had a halogen, a precursor or a large ligand, or was on Mo or a compound. In all 26 whole reactions that were checked against tabulated enthalpies (of metal halides, carbonyls and RuO₄), all four methods put the way from the gaseous precursor to the film too far uphill, by a mean 1.6 to 1.9 eV a molecule (47% to 57% of the mean size). Their spread doesn't show this error, and how it's shared among the steps is unknown."], "members": [{"member": "Al₃Ti(110)", "note": "TiBr4* has a moment in r²SCAN+rVV10 that differs from rev-vdW-DF2's by over 2 μB, so that energy may include the slab's own magnetism. TiBr4* had the program's warning on its electronic state: unconfirmed state. TiBr3* has a moment in r²SCAN+rVV10 that differs from rev-vdW-DF2's by over 2 μB, so that energy may include the slab's own magnetism. TiBr3* had the program's warning on its electronic state: unconfirmed state.", "rev-vdW-DF2": 0.13, "r²SCAN+rVV10": 0.09, "optB88-vdW": 0.0, "RPBE": -0.25}, {"member": "γ-TiAl(110)", "note": "TiBr3* has a moment, but r²SCAN+rVV10 would make the whole slab a magnet. So that method ran without spin, and its energy includes rev-vdW-DF2's change with spin, of -0.00 eV. TiBr3* has a moment in RPBE that differs from rev-vdW-DF2's by over 2 μB, so that energy may include the slab's own magnetism.", "rev-vdW-DF2": 0.37, "r²SCAN+rVV10": 0.54, "optB88-vdW": 0.25, "RPBE": -0.01}], "agreement": {"margin": 0.05, "all methods but RPBE": {"on_each_member's_sign": {"agree": 1, "disagree": 0, "too_close_to_tell": 1}, "on_each_pair's_order": {"agree": 1, "disagree": 0}}, "all methods": {"on_each_member's_sign": {"agree": 0, "disagree": 1, "too_close_to_tell": 1}, "on_each_pair's_order": {"agree": 1, "disagree": 0}}, "r²SCAN+rVV10 against rev-vdW-DF2": {"on_each_member's_sign": {"agree": 2, "disagree": 0}, "on_each_pair's_order": {"agree": 1, "disagree": 0}, "mean_difference": 0.065, "mean_absolute_difference_as_percent_of_the_mean_size": 42.0, "mean_absolute_difference_in_changes_between_members_as_percent_of_their_mean_size": 87.5}, "optB88-vdW against rev-vdW-DF2": {"on_each_member's_sign": {"agree": 1, "disagree": 0, "too_close_to_tell": 1}, "on_each_pair's_order": {"agree": 1, "disagree": 0}, "mean_difference": -0.125, "mean_absolute_difference_as_percent_of_the_mean_size": 50.0, "mean_absolute_difference_in_changes_between_members_as_percent_of_their_mean_size": 4.2}, "RPBE against rev-vdW-DF2": {"on_each_member's_sign": {"agree": 0, "disagree": 1, "too_close_to_tell": 1}, "on_each_pair's_order": {"agree": 1, "disagree": 0}, "mean_difference": -0.38, "mean_absolute_difference_as_percent_of_the_mean_size": 152.0, "mean_absolute_difference_in_changes_between_members_as_percent_of_their_mean_size": 0.0}}}, {"quantity": "the barrier, as the rise from the reactants to the highest of them, the top and the products, in eV", "methods_and_checks": ["Plane-wave PAW DFT. rev-vdW-DF2 made the structures and vibrations, from starts that learned potentials proposed, and r²SCAN+rVV10, optB88-vdW and RPBE are single points on those structures. optB88-vdW is close kin to rev-vdW-DF2, so their agreement shows little, and RPBE has no dispersion, so it binds large fragments too weakly. A star marks what is adsorbed. Each fragment is alone in its cell on a clean face, where a film that grows is crowded and rough. Energies are electronic, with no zero-point energy unless they say so. Against 15 barriers of small molecules on Ru, Rh, Ir and NiAl, derived from measurements (three are those of functionals that match molecular beams, one of them RPBE), the mean absolute error was 0.41 eV (46% of the mean size) in rev-vdW-DF2, 0.50 (55%) in r²SCAN+rVV10, 0.35 (39%) in optB88-vdW and 0.16 (18%) in RPBE. On average rev-vdW-DF2 put the 7 from the gas 0.56 eV (77%) too low, the 5 splittings on the surface 0.29 eV (31%) too low and the 3 recombinations 0.28 eV (22%) too high. In rev-vdW-DF2, 29 differences between them of over 0.2 eV (0.87 on average) were 58% off, and 86% had the right sign. So rev-vdW-DF2 missed our pass mark (0.2 eV and 25%, with differences under 50% off and 85% right in sign). RPBE met it. Trends between faces are barely tested. No measured case had a halogen, a precursor or a large ligand, or was on Mo or a silicide. In all 26 whole reactions that were checked against tabulated enthalpies (of metal halides, carbonyls and RuO₄), all four methods put the way from the gaseous precursor to the film too far uphill, by a mean 1.6 to 1.9 eV a molecule (47% to 57% of the mean size). Their spread doesn't show this error, and how it's shared among the steps is unknown."], "members": [{"member": "Al₃Ti(110)", "note": "On the lowest proposed path DFT couldn't converge this step's saddle, so the barrier is only an estimate, which may be too high or too low. TiBr4* has a moment in r²SCAN+rVV10 that differs from rev-vdW-DF2's by over 2 μB, so that energy may include the slab's own magnetism. TiBr4* had the program's warning on its electronic state: unconfirmed state. TiBr3* has a moment in r²SCAN+rVV10 that differs from rev-vdW-DF2's by over 2 μB, so that energy may include the slab's own magnetism. TiBr3* had the program's warning on its electronic state: unconfirmed state. The top has a moment in r²SCAN+rVV10 that differs from rev-vdW-DF2's by over 2 μB, so that energy may include the slab's own magnetism. ", "rev-vdW-DF2": 0.62, "r²SCAN+rVV10": 0.65, "optB88-vdW": 0.48, "RPBE": 0.47}, {"member": "γ-TiAl(110)", "note": "On the lowest proposed path DFT couldn't converge this step's saddle, so the barrier is only an estimate, which may be too high or too low. Further bonds part past its top. TiBr3* has a moment, but r²SCAN+rVV10 would make the whole slab a magnet. So that method ran without spin, and its energy includes rev-vdW-DF2's change with spin, of -0.00 eV. TiBr3* has a moment in RPBE that differs from rev-vdW-DF2's by over 2 μB, so that energy may include the slab's own magnetism. The top has a moment, but r²SCAN+rVV10 would make the whole slab a magnet. So that method ran without spin, and its energy includes rev-vdW-DF2's change with spin, of -0.01 eV. The top has a moment in RPBE that differs from rev-vdW-DF2's by over 2 μB, so that energy may include the slab's own magnetism. The top had the program's warning on its electronic state: unconfirmed state. ", "rev-vdW-DF2": 1.0, "r²SCAN+rVV10": 1.06, "optB88-vdW": 1.04, "RPBE": 1.21}], "agreement": {"margin": 0.05, "all methods but RPBE": {"on_each_member's_sign": {"agree": 2, "disagree": 0}, "on_each_pair's_order": {"agree": 1, "disagree": 0}}, "all methods": {"on_each_member's_sign": {"agree": 2, "disagree": 0}, "on_each_pair's_order": {"agree": 1, "disagree": 0}}, "r²SCAN+rVV10 against rev-vdW-DF2": {"on_each_member's_sign": {"agree": 2, "disagree": 0}, "on_each_pair's_order": {"agree": 1, "disagree": 0}, "mean_difference": 0.045, "mean_absolute_difference_as_percent_of_the_mean_size": 5.6, "mean_absolute_difference_in_changes_between_members_as_percent_of_their_mean_size": 7.9}, "optB88-vdW against rev-vdW-DF2": {"on_each_member's_sign": {"agree": 2, "disagree": 0}, "on_each_pair's_order": {"agree": 1, "disagree": 0}, "mean_difference": -0.05, "mean_absolute_difference_as_percent_of_the_mean_size": 11.1, "mean_absolute_difference_in_changes_between_members_as_percent_of_their_mean_size": 47.4}, "RPBE against rev-vdW-DF2": {"on_each_member's_sign": {"agree": 2, "disagree": 0}, "on_each_pair's_order": {"agree": 1, "disagree": 0}, "mean_difference": 0.03, "mean_absolute_difference_as_percent_of_the_mean_size": 22.2, "mean_absolute_difference_in_changes_between_members_as_percent_of_their_mean_size": 94.7}}}]}